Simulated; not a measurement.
{"formula": "MgCoP2O7", "space_group": "C2", "property": "surface energy and band edges", "of": {"face": "(1 0 0)", "termination": "O, with O at 0.90 Å, PO at 1.02 Å and MgCoO at 2.39 Å beneath it as cut"}, "method": {"name": "r²SCAN+U (U = 2.3 eV on Co) on a slab", "program": "dft"}, "notes": ["The cut isn't flat, but goes round some atoms.", "The cut breaks 10.7 Co–O (2.08 to 2.33 Å) and 10.7 Mg–O (2.06 to 2.18 Å) bonds per nm², for the two new faces together.", "In the slab's middle, the orbitals that have a U started from the crystal's own filling. Near its faces they went on from a thinner slab's, which had started from that too. The free atoms were slightly shaken. The outer ions' other fillings weren't searched, and one may lie lower.", "The slab is bare and stoichiometric. A learned potential (PET-OMat) chose its cut and starting positions, from which r²SCAN+U relaxed it, with its middle held.", "The remaining notes are on the crystal's structure and ground state.", "In our tests on oxides, the gap in r²SCAN with a U missed measured ones by 0.5 eV on average, and was about as often too wide as too narrow.", "r²SCAN+U can choose the wrong magnetic order, or give one to a crystal that really has none."], "caution": "Some of these results are doubtful; see the notes after them.", "structure": {"cell": {"a": 6.492, "b": 8.298, "c": 4.509, "beta": 103.4}, "sites": [["Mg", "2a", 0, 0, 0], ["Co", "2a", 0, 0.6224, 0], ["P", "4c", 0.2183, 0.3165, 0.4072], ["O", "2b", 0, 0.3363, 0.5], ["O", "4c", 0.1212, 0.8126, 0.2872], ["O", "4c", 0.2154, 0.1629, 0.2242], ["O", "4c", 0.2364, 0.4671, 0.2195]], "relaxed_in": "r²SCAN+U (U = 2.3 eV on Co)", "starting_structure": "a calculated one from the Materials Project", "slab": {"atoms": 132, "thickness_A": 18.9, "surface_cell": {"a": 8.3, "b": 9.02, "gamma": 90.0}}}, "values": {"surface_energy_J_per_m2": null, "ionisation_energy_eV": null, "electron_affinity_eV": null}, "ground_state": {"method": "r²SCAN+U", "program": "dft", "energy_above_hull_meV_per_atom": 5, "magnetic_order": "antiferromagnetic"}, "notes_on_the_results": {"notes": ["The slab, or the cell that it's set against, may not have kept the crystal's state of spins and orbitals. So its figures are unreliable, and none is given as a value."], "on_the_method": {"known_error": "None applies, since it gives no value."}}, "run_times": {"this_property": ["The learned potential PET-OMat, first guess at the structure, which DFT may not use (22 atoms): 8 s on 4 vCPUs (Intel Xeon).", "The learned potential PET-OMat, screening and relaxations of candidate slabs, 6 runs: from 8 s (at most 96 atoms) to 6.5 min (at most 96 atoms, 9 faces) on 16 vCPUs, summing to 23 min.", "r²SCAN+U single point, 11 runs (spin-polarised): from 16 s (22 atoms, 72 k-points) to 28 min (198 atoms, 6 k-points, cell with vacuum) on 16 vCPUs, summing to 51 min.", "r²SCAN+U single point (198 atoms, 30 k-points, spin-polarised, cell with vacuum): 99 min on 32 vCPUs (Intel Xeon).", "r²SCAN+U relaxation in a fixed cell, 7 runs (spin-polarised): from 99 s (22 atoms, 72 k-points, 9 steps) to 28 min (132 atoms, 4 k-points, cell with vacuum, 12 steps) on 16 vCPUs (Intel Xeon), summing to 71 min.", "r²SCAN+U single point with band energies (132 atoms, 9 k-points, bands at 17 k-points, spin-polarised, cell with vacuum): 7.4 min on 16 vCPUs (Intel Xeon).", "r²SCAN+U single point with band energies, 2 runs (22 atoms, 30 k-points, bands at 1 k-point, spin-polarised): 28 to 29 s each on 4 vCPUs (Intel Xeon).", "HSE06 single point with band energies (22 atoms, 30 k-points, bands at 2 k-points, spin-polarised): 75 s on 16 vCPUs (AMD EPYC).", "Together these used 93 vCPU-hours.", "These runs were for 4 cuts of its faces together."]}}